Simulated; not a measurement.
{"formula": "CsAg3Cl6", "space_group": "P1", "property": "plasma frequency and Fermi velocity", "method": {"name": "r²SCAN+rVV10", "program": "The DFT code and BoltzTraP2 26.3.1", "known_error": "In our tests on 28 metals, its plasma frequencies missed the measured ones by 13% in the median and were mostly too high, most of all in the magnets Fe and FeSn, at 1.7 and 2.6 times the measured."}, "notes": ["BoltzTraP2 interpolated the bands from 1184 irreducible k-points. The sums over the Fermi surface are at 300 K, without spin–orbit coupling. The plasma frequency is Drude's, unscreened. All electrons are taken to have one mean free path λ, which isn't calculated. Correlations that make electrons heavier are left out."], "caution": "Some of these results are doubtful; see the notes after them.", "values": {"plasma_frequency_eV": 0.48, "rms_fermi_velocity_1e5_m_per_s": 1.73, "resistivity_times_mean_free_path_1e-16_ohm_m2": 449, "lowest_plasma_frequency_eV": 0.32, "highest_plasma_frequency_eV": 0.65, "resistivity_times_mean_free_path_along_best_axis_1e-16_ohm_m2": 276, "resistivity_times_mean_free_path_along_worst_axis_1e-16_ohm_m2": 727}, "structure": {"cell": {"a": 6.853, "b": 6.916, "c": 7.224, "alpha": 93.88, "beta": 115.96, "gamma": 118.35}, "sites": [["Cs", "1a", 0, 0, 0], ["Ag", "1a", 0.0894, 0.5634, 0.6301], ["Ag", "1a", 0.465, 0.239, 0.7121], ["Ag", "1a", 0.5011, 0.7432, 0.2474], ["Cl", "1a", 0.0243, 0.1559, 0.4991], ["Cl", "1a", 0.3416, 0.8617, 0.4669], ["Cl", "1a", 0.4647, 0.9663, -0.0009], ["Cl", "1a", 0.5334, 0.5171, 1.0004], ["Cl", "1a", 0.6271, 0.539, 0.4836], ["Cl", "1a", 0.9383, 0.4351, 0.9161]], "relaxed_in": "r²SCAN+rVV10", "starting_structure": "a calculated one from the Alexandria database"}, "ground_state": {"method": "r²SCAN+rVV10", "program": "dft", "energy_above_hull_meV_per_atom": 59, "magnetic_order": "none"}, "notes_on_the_results": {"notes": ["The plasma frequency is 0.65 eV at 23° from [011], 0.40 at 22° from [110] and 0.32 at 29° from the normal to the bc plane, with a root mean square of 0.48. On their own k-mesh, these sums have 0.073 states per eV and atom at the Fermi level.", "The resistivity times λ is 276 × 10⁻¹⁶ Ω m² at 21° from the normal to the ab plane, 597 at 21° from the normal to the ac plane and 727 at 23° from a, with a harmonic mean of 449.", "In this method it has few carriers, whose number rests on a slight overlap of the bands, so these figures are only rough.", "The remaining notes are on the crystal's structure and ground state.", "The ground state's bands, in r²SCAN+rVV10, touch or overlap only slightly, and that functional can close a real gap."]}, "run_times": {"this_property": ["r²SCAN+rVV10 single point with band energies, 5 runs (10 atoms, 210 k-points): from 22 s (bands at 320 k-points) to 74 s (bands at 1,184 k-points) on 16 vCPUs, summing to 3.6 min.", "BoltzTraP2, band interpolation and Boltzmann transport, 3 runs (10 atoms, 3 bands): from 3 s (172 irreducible k-points) to 5 s (1,184 irreducible k-points) on 4 vCPUs (Intel Xeon), summing to 11 s.", "Together these used 58 vCPU-minutes."]}}